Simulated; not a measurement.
{"formula": "AmS2O9", "space_group": "P-1", "property": "effective masses", "method": {"name": "r²SCAN without spin–orbit coupling or phonons, as the bare bands' conductivity masses, averaged over each edge's carriers at 300 K", "program": "The DFT code and BoltzTraP2 26.3.1"}, "notes": ["A carrier's mass is the harmonic mean over directions.", "The distance to the next band is the least at one k-point, among the states within 0.1 eV of the edge.", "A density-of-states mass is that of one band with both spins which would hold as many carriers.", "The moments are held in their order, which a real crystal may have lost at 300 K. Another order, even of nearly the same energy, can halve or double a heavy mass.", "Values are capped at 50 mₑ. A heavier mass is only rough, and the interpolation's noise can make it far too light.", "In reality an actinide's 5f bands are much changed by spin–orbit coupling and by correlation, which are left out, so the figures for any edge that is made of them are only a rough guide.", "Coordinates of k are in the reciprocal axes of the conventional cell.", "The remaining notes are on the crystal's structure and ground state.", "Nearly all the compounds of Am from which the hull is built are copies of like elements' compounds, so a missing competing phase is likelier than usual.", "A partly filled 5f shell has several states in r²SCAN, and a calculation can end in one that is up to 0.1 eV per atom above the lowest, with another gap and another ranking of the magnetic orders. In our tests against measurement, r²SCAN bound trivalent americium too weakly, by about 0.8 eV for each Am atom, and tetravalent by 0.4. So it can make americium divalent where it really isn't.", "r²SCAN puts the filled 5f levels of americium too high and the empty ones too low, so the real gap may be much wider than r²SCAN's, as it was by 1.5 to 2 eV in our tests of three dioxides.", "r²SCAN can choose the wrong magnetic order, or give one to a crystal that really has none."], "caution": "Some of these results are doubtful; see the notes after them.", "structure": {"cell": {"a": 6.4, "b": 6.807, "c": 8.044, "alpha": 88.04, "beta": 79.29, "gamma": 76.3}, "sites": [["Am", "2i", 0.2049, 0.2094, 0.2546], ["S", "2i", 0.0179, 0.7543, 0.1468], ["S", "2i", 0.4005, 0.2538, 0.6489], ["O", "2i", 0.0327, 0.7877, 0.6065], ["O", "2i", 0.0232, 0.2912, 0.0169], ["O", "2i", 0.0977, 0.5736, 0.2391], ["O", "2i", 0.1469, 0.903, 0.139], ["O", "2i", 0.212, 0.1305, 0.7422], ["O", "2i", 0.3328, 0.3197, 0.4886], ["O", "2i", 0.3964, 0.4122, 0.7609], ["O", "2i", 0.4071, 0.9132, 0.3766], ["O", "2i", 0.4428, 0.2046, 0.1161]], "relaxed_in": "r²SCAN", "starting_structure": "a guess, made by putting other elements into another crystal's structure, with its cell estimated from like compounds, by learned potentials and a fit to DFT's volumes"}, "values": {"electron_mass_mₑ": 7.9, "electron_masses_by_direction_mₑ": {"along [1−11]": 2.7, "at 20° from [110]": "over 50", "at 18° from [10−1]": "over 50"}, "electron_density_of_states_mass_mₑ": 12, "effective_density_of_conduction_states_at_300_K_per_cm3": 1.1e+21, "conduction_bottom_at": "zone-boundary point k = (0.5, 0, 0.5)", "distance_to_the_next_conduction_band_of_its_spin_eV": 0.02, "distance_to_the_conduction_bottom_of_the_other_spin_eV": 0.84, "hole_mass_mₑ": 14, "hole_masses_by_direction_mₑ": {"at 5° from [1−11]": 6.3, "at 22° from b": 24, "at 13° from [10−1]": "over 50"}, "hole_density_of_states_mass_mₑ": 9.9, "effective_density_of_valence_states_at_300_K_per_cm3": 7.8e+20, "valence_top_at": "Γ", "distance_to_the_next_valence_band_of_its_spin_eV": 0.06, "distance_to_the_valence_top_of_the_other_spin_eV": 0.02}, "ground_state": {"method": "r²SCAN", "program": "dft", "energy_above_hull_meV_per_atom": 71, "magnetic_order": "ferromagnetic", "kind_of_order_is_decided_in_this_method": false}, "notes_on_the_results": {"notes": ["The conduction band comes within 0.02 eV of its bottom at Γ too.", "Electrons, whose edge lies at the zone-boundary point k = (0.5, 0, 0.5): 2.67 mₑ along [1−11], 450 at 20° from [110] and over 1200 at 18° from [10−1], with a harmonic mean of 7.94. Their band comes within 0.02 eV of that edge at Γ, where the gap counts as direct. Their density-of-states mass, that of one band with both spins which would hold as many carriers as all their valleys do, is 12.5 mₑ. At the edge's own wavevector, the next band of its spin lies 0.18 eV higher. Among the states within 0.1 eV of the edge, that vertical distance falls to about 0.02 eV. The other spin's edge lies about 0.84 eV higher.", "Holes, whose edge lies at Γ: 6.30 mₑ at 5° from [1−11], 23.7 at 22° from b and 93 at 13° from [10−1], with a harmonic mean of 14.2. Their density-of-states mass, that of one band with both spins which would hold as many carriers as all their valleys do, is 9.90 mₑ. At the edge's own wavevector, the next band of its spin lies 0.20 eV lower. Among the states within 0.1 eV of the edge, that vertical distance falls to about 0.06 eV. The other spin's edge lies about 0.02 eV lower.", "The gap of these bands, 1.27 eV, is well under HSE06's, 2.77, so their edges may be other states than the real ones, or have other shapes.", "The remaining notes are on the crystal's structure and ground state.", "The ground state's moments on americium are the spins alone, without the orbital moments that spin–orbit coupling brings. The real moments on americium, and their order, may be quite different, or they may vanish.", "The magnetic order is undecided, since the lowest states are too close to rank with confidence."], "on_the_method": {"known_error": "We have no test on magnets or on bands as narrow as its electrons' and holes', whose masses depend strongly on the functional, and whose real carriers often hop as small polarons."}}, "run_times": {"this_property": ["r²SCAN single point with band energies, 6 runs (24 atoms, 144 k-points, spin-polarised): from 2.3 min (bands at 1 k-point) to 4.2 min (bands at 305 k-points) on 16 vCPUs (Intel Xeon), summing to 19 min.", "BoltzTraP2, band interpolation and Boltzmann transport (24 atoms, 12 bands, 547 irreducible k-points): 7 s on 4 vCPUs (Intel Xeon).", "Together these used 5.2 vCPU-hours."]}}